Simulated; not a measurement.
{"formula": "CaScPuO6", "space_group": "P-31c", "property": "Bader charges", "method": {"name": "r²SCAN+U (U = 1 eV on Pu), with Bader's analysis of the density", "program": "our DFT code", "known_error": "In our tests on over 100 crystals, our DFT code's and VASP's mean charges of an element differed by 0.01 e in the median, and by about 0.3 e at most, in perchlorates, where our DFT code's match a calculation with all the electrons."}, "notes": ["A Bader charge is not an oxidation state: in a salt it's usually smaller, and in an alloy it also counts how the atoms share the space.", "Our own script averages the atoms' charges, and gives any maximum of the density on a bond between two like atoms of a non-metal or metalloid to those atoms.", "The values leave out spin–orbit coupling.", "The remaining notes are on the crystal's structure and ground state.", "With spin–orbit coupling a gap in r²SCAN+U is usually too narrow, so it needn't be nearer the real one than the gap without.", "r²SCAN+U can choose the wrong magnetic order, or give one to a crystal that really has none."], "caution": "The crystal's structure or ground state is in some doubt; see the notes after the results.", "values": {"mean_charges_e": {"Ca": 1.67, "Sc": 2.09, "Pu": 2.75, "O": -1.08}, "mean_basin_volumes_Å3": {"Ca": 12.5, "Sc": 8.6, "Pu": 13.0, "O": 15.3}}, "structure": {"cell": {"a": 5.476, "c": 9.693}, "sites": [["Ca", "2b", 0, 0, 0], ["Sc", "2c", "1/3", "2/3", 0.25], ["Pu", "2d", "2/3", "1/3", 0.25], ["O", "12i", 0.0152, 0.3688, 0.64]], "relaxed_in": "r²SCAN+U (U = 1 eV on Pu)", "starting_structure": "a calculated one from the Alexandria database"}, "ground_state": {"method": "r²SCAN+U", "program": "our DFT code", "energy_above_hull_meV_per_atom": 84, "magnetic_order": "ferromagnetic", "kind_of_order_is_decided_in_this_method": false}, "notes_on_the_results": {"notes": ["The remaining notes are on the crystal's structure and ground state.", "The ground state's moments on plutonium are the spins alone, without the orbital moments that spin–orbit coupling brings. The real moments on plutonium, and their order, may be quite different, or they may vanish.", "The magnetic order is undecided, since the lowest states are too close to rank with confidence.", "The gap depends on the order: in r²SCAN+U and on the same k-points, another state, with opposed spins and no net moment, has a gap that is 0.09 eV wider."]}, "run_times": {"this_property": ["Our DFT code, r²SCAN+U single point with Bader charges (18 atoms, 196 k-points, spin-polarised): 29 s on 16 vCPUs (Intel Xeon)."]}}